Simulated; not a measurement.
{"formula": "Zn2RhO4", "space_group": "P4_122", "property": "magnetic ground state among collinear orders", "method": {"name": "r²SCAN", "program": "dft", "known_error": "On oxides and halides that come out as metals without a U in our tests, it told rightly whether a magnet has a net moment or is an antiferromagnet in 25 of 44, and gave moments to 32 of 38 that have no magnetic order. Its competing phases and elements may have used any of our builds. Put on one zero, their energies agreed within 0.13 meV per atom in nine of ten, but about one magnetic run in fifty ended in another state."}, "notes": ["The moments are spins alone, and a site's is that within a sphere whose radius is about 0.4 of its atom's shortest bond. That holds only a third to three quarters of a 4d or 5d ion's spin.", "A label such as O1 counts that element's sites, in the structure's order.", "Without a U, r²SCAN can turn an insulating oxide or halide with moments into a metal.", "r²SCAN can give a metal moments that are too large, or that the real one lacks, and can choose the wrong order."], "caution": "Some of these results are doubtful; see the notes after them.", "structure": {"cell": {"a": 5.989, "c": 8.5}, "sites": [["Zn", "4a", 0, 0.2396, 0], ["Zn", "4c", 0.2519, 0.2519, 0.375], ["Rh", "4b", 0.5, 0.2471, 0], ["O", "8d", 0.0164, 0.2633, 0.7575], ["O", "8d", 0.2615, 0.4808, 0.9875]], "relaxed_in": "r²SCAN", "starting_structure": "a calculated one from the Alexandria database"}, "values": {"magnetic_order": "ferromagnetic", "kind_of_order_is_decided_in_this_method": false, "net_moment_μB_per_formula_unit": 1.0, "magnetisation_T": 0.15, "site_moments_μB": {"Rh": 0.5, "O1": 0.1, "O2": 0.06}, "spin_polarisation_at_fermi_level_percent": -100, "whole_band_gap_of_the_insulating_spin_eV": 2.38, "list_of_orders": [{"order": "spins opposed in all of the Rh–Rh pairs at 3.02 Å and 1/3 at 5.18 Å", "energy_meV_per_magnetic_atom": -0.5}, {"order": "parallel spins", "energy_meV_per_magnetic_atom": 0}, {"order": "spins opposed in half of the Rh–Rh pairs at 3.02 Å and 1/3 at 5.18 Å", "energy_meV_per_magnetic_atom": 2.4}, {"order": "spins opposed in none of the Rh–Rh pairs at 3.02 Å and half at 5.18 Å", "energy_meV_per_magnetic_atom": 3.5}]}, "ground_state": {"method": "r²SCAN", "program": "dft", "energy_above_hull_meV_per_atom": 55}, "notes_on_the_results": {"notes": ["By their coarse meshes of k-points, the list's energies can be several meV off.", "The polarisation is averaged over about 0.1 eV, and is negative since it favours the minority spin.", "The magnetic order is undecided, since the lowest states are too close to rank with confidence. One of them has opposed spins and no net moment, and the values are for another.", "No state is clearly lower than this one, of those found from nine collinear starts. The list's distances and energies, per Rh, are from rougher runs with fewer k-points, on the structure relaxed from parallel spins. With the two compared states relaxed and with the full k-points, the best other state lies 0.8 meV per Rh lower. That is so slight that parallel spins are shown by convention. The gap depends on the order: in r²SCAN and on the same k-points, another state, with opposed spins and no net moment, has a gap of 0.34 eV. The list leaves out further states, from +5.8 up.", "It is a half-metal, with its gap in the majority spin.", "The ground state leaves out spin–orbit coupling, which is strong on Rh, and can change or remove the moments, and with them the order and any gap."]}}